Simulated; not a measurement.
{"subject": "Segregation of Si in place of Co to the coincidence interface of Si-terminated CoSi2(111) with β-Si3N4(0001)", "series": ["Guests in place of Co at the coincidence interface of Si-terminated CoSi2(111) with β-Si3N4(0001), in which the guest changes", "Si in place of Co at the interfaces of CoSi2 (fluorite), in which the other material or the faces that meet changes"], "method": "Plane-wave PAW r²SCAN, at a cutoff of 510 eV, with no spin–orbit coupling, zero-point energy or entropy. The periodic cell has 116 sites and one guest for every 0.49 nm² of the interface, 7.5 Å from its images. Its size is fixed, and its second interface, whose atoms are held, is 15.3 Å away across the CoSi2. The learned potential PET-MAD proposed forms at the interface from 24 starts. r²SCAN relaxed 2 of those forms, mostly the likeliest to be lowest. The perfect crystal, in a cell of 96 sites, was searched likewise. A guest beside a vacancy wasn't tried, and a large one may lie lower there. Nor was it tried on the sites of the Si3N4 or inside that, where it may lie lower. Relaxations ran to 0.015 eV/Å, looser than the program's default, on 6 k-points with a Gaussian smearing of 0.25 eV. Each energy is a single point on 42 k-points, at a smearing of 0.15 eV, with a search for lower electronic states, extrapolated to no smearing. In those the program solves a few k-points and interpolates to the rest, which isn't its default, and the search's trials take a coarser mesh. The other cells' meshes are about as dense. The other methods are such single points on r²SCAN's lowest structures, scaled to their own volume of CoSi2: PBEsol (480 eV, lengths × 0.9993) and RPBE (480 eV, lengths × 1.0144). Neighbours are an element's atoms up to 1.25 times as far as its nearest. A segregation energy is a form's energy less that of the guest's lowest form in the perfect crystal, so a negative one means that the interface binds it. Whether the guest would dissolve or precipitate isn't tested.", "known_errors": "In our tests on 6 cases at interfaces, twice the area moved the lowest segregation energy by 0.04 eV on average (8% of the mean size, and at most 0.11 eV), and the change in the work of separation by 0.07 eV on average (8% of the mean size, and at most 0.18 eV). Harder searches on other potentials found a form over 0.05 eV lower, in the bulk or at the interface, in none of 20 random cases, and on the faces in 4 of 20. None of those tests had a compound wire or SiO2. ", "lab_check": "Too few measurements could be compared to pass or fail our segregation energies at interfaces. Against the only one, a loosely measured enthalpy at Al's interface with Al₂O₃, r²SCAN bound the guest too weakly, by 57% of the measured size.", "clean_interface": {"method": "r²SCAN", "surface_cells_of_wire_and_partner": [4, 1], "angle_between_their_shortest_lattice_vectors_deg": 0.0, "wire_strain_percent": 0, "partner_principal_strains_percent": [-1.2, -1.2], "wire_thickness_A": 15.3, "partner_thickness_A": 11.9, "wire_atoms_in_a_full_layer": 12, "wire_atoms_added_at_the_interface": 0, "wires_outer_layers": [{"atoms": 12, "spacing_from_the_partners_first_layer_A": 2.38}], "pairs_across_the_interface": {"Co-N": {"shortest_A": 2.93}, "Co-Si": {"shortest_A": 2.3, "within_2.84_A": {"pairs_per_nm2": 6.1, "mean_A": 2.3}}, "Si-N": {"shortest_A": 1.77, "within_2.18_A": {"pairs_per_nm2": 8.2, "mean_A": 1.8}}, "Si-Si": {"shortest_A": 2.6, "within_2.66_A": {"pairs_per_nm2": 6.1, "mean_A": 2.6}}}, "a_layer_of_the_wire": "It has 3 planes, over which its values are means. The outermost plane is 1.64 Å from the partner's first layer.", "work_of_separation_J_m2": 3.08, "work_of_parting_one_layer_within_the_wire_J_m2": 3.13, "found_by": "learned potentials' searches over translations and the number of the wire's formula units, with the lowest forms relaxed in r²SCAN. The orientation and termination were chosen, and the interface was kept sharp."}, "doubts": ["Some of these results are doubtful; see the notes after them."], "in_the_perfect_crystal": [{"form": "in place of Co", "r²SCAN": {"site_without_the_guest": {"neighbours": "8 Si at a mean 2.30 Å", "Voronoi_volume_A3": 10.6}, "guest_to_neighbours_A": {"Si": [2.45, 2.45, 2.45, 2.45, 2.45, 2.45, 2.45, 2.45]}, "guest_Voronoi_volume_A3": 12.7, "largest_move_of_the_host_A": 0.15, "guest_Bader_charge_e": -0.8}}], "at_the_interface": [{"form": "in place of Co, 1.7 Å from the plane (the roomiest site)", "such_places_per_nm2": 2.04, "r²SCAN": {"site_without_the_guest": {"neighbours": "7 Si at a mean 2.32 Å", "Voronoi_volume_A3": 12.5}, "guest_to_neighbours_A": {"Si": [2.44, 2.44, 2.45, 2.48, 2.48, 2.48, 2.52], "N": [3.34, 3.34, 3.34, 3.73]}, "guest_Voronoi_volume_A3": 14.9, "largest_move_of_the_host_A": 0.17, "guest_Bader_charge_e": -0.44, "segregation_energy_eV": -0.92}}, {"form": "in place of Co, 1.5 Å from the plane (the tightest site)", "such_places_per_nm2": 6.13, "r²SCAN": {"site_without_the_guest": {"neighbours": "8 Si at a mean 2.31 Å and 2 N at a mean 3.04 Å", "Voronoi_volume_A3": 10.7}, "guest_to_neighbours_A": {"Si": [2.38, 2.4, 2.41, 2.42, 2.52, 2.55, 2.59, 2.66], "N": [2.91, 3.16]}, "guest_Voronoi_volume_A3": 13.5, "largest_move_of_the_host_A": 0.29, "guest_Bader_charge_e": -0.53, "segregation_energy_eV": 0.51}}], "lowest_form": {"segregation_energy_eV": {"r²SCAN": -0.92, "PBEsol": -0.88, "RPBE": -0.8}, "agreement": "The methods agree on the sign. In r²SCAN, PBEsol and RPBE the interface binds the guest. They span 0.12 eV, or 13% of the largest."}, "cohesion": {"method": "The cell is parted between its two materials by 13 Å of vacuum, with a dipole correction, and relaxed. The change in the work of separation is the guest's energy on the faces less that in its lowest form at the interface (Rice and Wang's measure), so a positive one strengthens it and a negative one embrittles it. This is ideal brittle parting, with no plasticity, and it matters only as far as the guest gathers there. r²SCAN relaxed 1 of the potential's forms on the faces. The two materials stay joined at the cell's second interface.", "lab_check": "This sort missed its lab check, of the sign of a guest's effect on adhesion. With the guest in the lowest form that counted on either face, r²SCAN (in some cases r²SCAN+rVV10) had the right sign in 12 of 13 cases where it lowers a measured adhesion, and in 6 of 11 where it raises one (3 of 11 before we found values on oxides' faces unsound, and stopped counting them). With the guest kept on the wire's face those were 9 of 13 and 9 of 11. Most of the measurements are loose, and a bare face can be far more reactive than a real one.", "doubts": ["Some of these results are doubtful; see the notes after them."], "with_the_guest_on_the_face_of_the_wire": {"form": "in place of Co, 0.2 Å beneath the outermost plane of the face of CoSi2", "r²SCAN": {"site_without_the_guest": {"neighbours": "7 Si at a mean 2.29 Å"}, "guest_off_that_site_A": 0.45, "guest_to_neighbours_A": {"Si": [2.38, 2.38, 2.38, 2.55, 2.55, 2.55, 2.83]}, "largest_move_of_the_host_A": 0.22, "guest_Bader_charge_e": -0.45, "change_in_work_function_eV": -0.59, "segregation_energy_eV": -1.26}, "change_in_work_of_separation_eV_per_guest": {"r²SCAN": -0.34, "PBEsol": -0.34, "RPBE": -0.32}, "at_this_coverage": {"r²SCAN": {"J_m2": -0.11, "percent_of_the_clean_work": -3.6}}, "agreement": "The methods agree on the sign. In r²SCAN, PBEsol and RPBE it lowers the work of this parting, which may not be the easiest. They span 0.02 eV, or 6% of the largest."}, "with_the_guest_on_the_face_of_the_other_material": "No form there counted, so there's no value, though that parting may be the easier one.", "notes_on_the_results": {"doubts": ["So its faces are metastable, and the value of a guest that disturbs them is unsure by up to about 0.8 eV."]}}, "structure": {"about": "The lowest form at the interface, relaxed in r²SCAN, in Å, from the guest outwards. The interface is normal to z.", "cell": [[7.517, 0.0, 0.0], [-3.759, 6.51, 0.0], [3.759, -2.17, 27.273]], "atoms": "Si 0.00 0.00 0.00; Si -0.26 2.32 0.71; Si -1.88 -1.39 0.71; Si 2.14 -0.94 0.71; Si -1.86 1.31 -0.98; Si 2.07 0.95 -0.98; Si -0.21 -2.27 -0.98; Si 0.00 0.00 -2.52; N -1.44 -1.91 2.33; N -0.93 2.20 2.33; N 2.37 -0.29 2.33; Co -3.44 -0.01 -0.07; Co 1.71 2.99 -0.07; Co 1.73 -2.98 -0.07; N 0.00 0.00 3.73; Co 1.91 1.01 -3.19; Co -1.84 1.15 -3.19; Co -0.08 -2.17 -3.19; Si -1.38 -0.99 3.76; Si 1.55 -0.70 3.76; Si -0.16 1.69 3.76; Si -3.57 0.37 2.21; Si 2.11 2.91 2.21; Si 1.47 -3.28 2.21; Si -3.76 2.17 0.36; Si -3.67 -0.03 -2.46; Si 3.76 -2.17 -0.93; Si 0.04 2.17 -4.01; Si -1.91 -1.05 -4.01; Si 1.86 -1.13 -4.02; Si -1.90 3.34 -2.46; N -2.77 0.02 3.71; N 1.37 -2.40 3.71; N 1.40 2.39 3.72; N -3.76 2.17 2.22; Co 3.76 -2.17 -3.22; N -1.40 -1.95 5.20; N -0.98 2.19 5.20; N 2.39 -0.24 5.20; Si -3.76 2.17 -3.98; Si 1.88 1.08 -5.51; Si -1.88 1.09 -5.51; Si -0.01 -2.17 -5.51; Si 1.38 -3.32 5.18; Si 3.95 0.47 5.18; Co 0.00 2.16 -6.29; N 0.00 0.00 6.65; Co 1.87 -1.09 -6.29; Co -1.88 -1.08 -6.29; N -3.76 2.17 5.16; Si -1.37 -1.03 6.66; Si 1.58 -0.68 6.66; Si -0.20 1.70 6.66; Si -5.71 3.19 -2.46; Si 3.75 -2.17 -5.53; Si 0.00 0.00 -7.05; N -2.76 -0.01 6.64; N 1.40 -2.39 6.64; N 1.37 2.40 6.64; Co -3.76 2.17 -6.27; Si -1.89 3.25 -7.05; Si -3.76 0.00 -7.05; N -1.39 -1.95 8.12; N 2.39 -0.23 8.12; N -0.99 2.19 8.12; Si 5.95 -3.66 5.18; Si -1.86 -1.11 -8.58; Si -0.03 2.17 -8.58; Si 1.89 -1.06 -8.58; Si 1.37 -3.31 8.10; Si 3.96 0.47 8.10; N -3.76 2.17 8.08; Co 0.00 0.00 -9.36; N 0.00 0.00 9.58; Si -5.64 3.25 -7.05; Si -3.76 2.17 -8.57; Si -1.38 -1.01 9.58; Si 1.57 -0.69 9.58; Si -0.19 1.70 9.58; N -2.78 -0.02 9.56; N 1.40 -2.40 9.55; N 1.38 2.41 9.56; Co -3.71 0.01 -9.35; Co -1.91 3.29 -9.35; Si -1.84 1.12 -10.12; Si 1.89 1.03 -10.12; Si -0.06 -2.16 -10.12; Si 5.94 -3.66 8.10; Si 3.76 -2.17 -10.03; N -1.39 -1.92 11.04; N -0.97 2.17 11.04; N 2.36 -0.24 11.04; Co -5.66 3.21 -9.35; Si 1.39 -3.36 11.00; Si 3.92 0.48 11.00; Si 0.00 0.00 -11.70; N -3.76 2.17 11.00; Si -3.59 0.01 -11.61; Si -1.97 3.40 -11.61; N 0.00 0.00 12.55; Co -0.27 -2.15 -12.46; Co -1.73 1.31 -12.46; Co 2.00 0.85 -12.46; Si -1.49 -1.04 12.55; Si 1.65 -0.76 12.55; Si -0.16 1.81 12.55; N 1.42 -2.46 12.44; Co 3.76 -2.17 -12.28; Si 5.97 -3.63 11.00; N 4.68 0.01 12.44; Si -5.72 3.11 -11.61; Si -1.98 -0.91 -13.22; Si 1.78 -1.26 -13.22; Si 0.20 2.17 -13.22; Si -3.76 2.17 -12.86; N 5.18 -4.05 12.44"}, "notes_on_the_results": {"doubts": ["This cell is only 7.5 Å wide, so its energies depend on the coverage. "]}, "run_times": ["relaxations with the learned potential PET-MAD, which propose the guest's sites, 3 runs (96 to 116 atoms): 59 to 125 s each on 16 vCPUs (AMD EPYC).", "r²SCAN relaxation, 9 runs (96 to 116 atoms): 70 to 379 s each on 8 vCPUs (AMD EPYC, Intel Xeon).", "r²SCAN single point, with a search for lower electronic states, in the DFT code, 5 runs (96 to 116 atoms): 462 to 984 s each on 8 vCPUs (AMD EPYC).", "PBEsol stresses of the perfect crystal, for its lattice, in the DFT code (3 atoms): 6 s on 16 vCPUs (AMD EPYC).", "PBEsol single point, with a search for lower electronic states, in the DFT code, 5 runs (96 to 116 atoms): 275 to 524 s each on 8 vCPUs (AMD EPYC).", "RPBE stresses of the perfect crystal, for its lattice, in the DFT code (3 atoms): 6 s on 16 vCPUs (AMD EPYC).", "RPBE single point, with a search for lower electronic states, in the DFT code, 5 runs (96 to 116 atoms): 225 to 519 s each on 8 vCPUs (AMD EPYC, Intel Xeon).", "r²SCAN single point, with a search for lower electronic states, in the DFT code (116 atoms): 40 s on one H200.", "r²SCAN single point, with a search for lower electronic states, in the DFT code (116 atoms): 549 s on 16 vCPUs (AMD EPYC).", "PBEsol single point, with a search for lower electronic states, in the DFT code (116 atoms): 23 s on one H200.", "RPBE single point, with a search for lower electronic states, in the DFT code (116 atoms): 22 s on one H200."]}